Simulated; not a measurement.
{"formula": "Ba2RhAuZn6", "space_group": "Fm-3m", "property": "optical response and colour of a metal", "method": {"name": "r²SCAN", "program": "dft", "known_error": "In our tests on 21 metals, its reflectance near 633 nm missed the measured one by 4 percentage points in the median, but by 19 to 28 in copper, TiN and AuAl₂, and in an earlier test by 38 in VN."}, "notes": ["The spectrum is that of independent particles, without local fields or spin–orbit coupling. The free electrons' damping isn't calculated, but taken as 0.1 eV. The transitions between bands are smeared by 0.1 eV, and their lifetimes, which would smooth peaks and dips, are left out.", "A reflectance is a flat surface's at normal incidence, and the colour is that of its mirror reflection in daylight. They and ε are means over polarisations. The film is free-standing and has that mean ε, and the sunlight is AM1.5G. The sphere is far smaller than the wavelength, and a value for a range is a mean over photon energy.", "The lowest plasmon is taken as the first energy at which ε₁ rises through zero with an ε₂ under 2, or under 5 if that zero is sharp. The strongest peak of energy loss can lie far higher. Over 8 eV ε₁ often grazes zero, so the plasmon can be many eV wide, and another zero could have counted. Its energy hasn't been tested against measurement."], "structure": {"cell": {"a": 9.814}, "sites": [["Ba", "8c", 0.25, 0.25, 0.25], ["Rh", "4a", 0, 0, 0], ["Au", "4b", 0.5, 0.5, 0.5], ["Zn", "24e", 0.2446, 0, 0]], "relaxed_in": "r²SCAN", "starting_structure": "a calculated one from the Alexandria database"}, "values": {"unscreened_plasma_energy_of_free_electrons_eV": 2.62, "lowest_plasmon_eV": 10.55, "interband_onset_eV": null, "reflectance_percent": {"450 nm": 57, "550 nm": 45, "633 nm": 43, "650 nm": 42}, "permittivity_at_633_nm": {"ε1": 12, "ε2": 14}, "interband_ε2": {"0.5 eV": 11, "0.75 eV": 31, "1 eV": 11, "1.25 eV": 4.6, "1.5 eV": 7.1, "2 eV": 15, "3 eV": 13, "5 eV": 5.0}, "colour_CIELAB": {"L*": 73, "a*": 2, "b*": -11, "C*": 11}, "sunlight_absorbed_by_an_opaque_piece_percent": 55, "daylight_through_a_10_nm_film_percent": 25, "absorption_of_a_small_sphere_in_water_um2_per_um3": {"400 to 700 nm": 12, "700 to 1350 nm": 7.6}, "mean_interband_ε2_from_800_to_2500_nm": 13}, "ground_state": {"method": "r²SCAN", "program": "dft", "energy_above_hull_meV_per_atom": 80, "magnetic_order": "none"}, "notes_on_the_results": {"notes": ["The mean ε₁ first rises through zero at 0.59 eV, but with an ε₂ of 16 that is too damped to count as a plasmon. The lowest zero that is sharp, or has little loss, is the plasmon at 10.55 eV.", "Up to 8 eV, the mean ε₂ of the transitions between bands has local peaks of 31 at 0.8 eV and 24 at 2.6 eV. It is already over 1 at 0.3 eV, the lowest energy that is looked at, so no onset is given. A clear window, in which it stays under 1 just above the plasmon, is looked for only where the plasmon lies under 5 eV.", "Between 0.5 and 5 eV, a small sphere of it in water absorbs with its most prominent peak at 4.88 eV, where its cross-section for each volume is 97 μm² per μm³ and ε is −2.2 + 5.0i. The sphere's plasmon needs ε₁ near −3.5 and a small ε₂."]}, "run_times": {"this_property": ["r²SCAN single point with independent-particle optics (10 atoms, 7×7×7 k-mesh, 147 bands, k·p interpolation between the k-points): 86 s on 4 vCPUs (Intel Xeon)."]}}